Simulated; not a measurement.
{"series": "Single impacts of Ar at 50 eV on Si(100)-(2×1), with one H on each dimer atom, at 30° from the normal", "what_changes": "the aim, and with it the azimuth", "about": "These values are gathered from the members' own records, and the series may have further members that aren't given here. A pair of members is compared in the methods that have both. The methods disagree on it if two put it in opposite orders, each by more than any stated margin, and it's otherwise too close to tell if one is within that margin. Signs are counted likewise. A percentage is null where the mean size is within the margin. Agreement between methods doesn't show that they're right.", "quantities": [{"quantity": "the share of its energy that the projectile takes away, in %", "methods_and_checks": ["Each value is from one trajectory of a neutral atom into a slab at rest, by Born–Oppenheimer dynamics in VASP in the functional that is named. It hasn't been checked against measurements. The periodic cells are small, which can change what leaves and the damage. Such cells were tested against much larger ones with Ar, on a learned potential. Where either cell lost an atom off its top, both lost as many in about 70%. The counts of broken bonds differed by 28% of their mean. Bonds are judged by distance."], "members": [{"member": "point 1 of an evenly scattered sequence", "note": "In r²SCAN: The Ar is still trapped at the end, and once relaxed lies 5.5 Å beneath the host's top, 2.57 Å from the nearest Si. Nothing leaves within 458 fs. Once relaxed, atoms of the slab that have moved by over 1 Å: 2 Si (the deepest began 6.7 Å beneath the host's top). The furthest move is 1.39 Å. Bonds between its remaining atoms that are broken: 1 Si–Si. New ones: none. Its own record lists a doubt.", "r²SCAN": 0.0}, {"member": "point 2 of an evenly scattered sequence", "note": "In r²SCAN: The Ar is reflected, and keeps 1.50 eV (3.0% of its energy). Nothing else leaves within 394 fs. Once relaxed, atoms of the slab that have moved by over 1 Å: 2 Si and 4 H (the deepest began 1.2 Å beneath the host's top), of which 1 took a like atom's place. The furthest move is 5.89 Å. Bonds between its remaining atoms that are broken: 4 Si–Si and 3 Si–H. New ones: 5 Si–Si and 4 Si–H (1.50 to 2.63 Å). Its own record lists a doubt.", "r²SCAN": 3.0}]}, {"quantity": "the projectile's greatest depth beneath the host's highest atom, in Å", "methods_and_checks": ["Each value is from one trajectory of a neutral atom into a slab at rest, by Born–Oppenheimer dynamics in VASP in the functional that is named. It hasn't been checked against measurements."], "members": [{"member": "point 1 of an evenly scattered sequence", "note": "Its own record lists a doubt.", "r²SCAN": 6.42}, {"member": "point 2 of an evenly scattered sequence", "note": "Its own record lists a doubt.", "r²SCAN": 1.76}]}, {"quantity": "the greatest kinetic energy of any of the slab's atoms, in eV", "methods_and_checks": ["Each value is from one trajectory of a neutral atom into a slab at rest, by Born–Oppenheimer dynamics in VASP in the functional that is named. It hasn't been checked against measurements."], "members": [{"member": "point 1 of an evenly scattered sequence", "note": "Its own record lists a doubt.", "r²SCAN": 8.25}, {"member": "point 2 of an evenly scattered sequence", "note": "Its own record lists a doubt.", "r²SCAN": 11.96}]}, {"quantity": "the potential energy at the step with the greatest force on the projectile, in eV", "methods_and_checks": ["Single points in VASP on structures from one r²SCAN trajectory for each member, counted from the slab at rest and the projectile far away. All the methods share those structures, and what an impact leaves is partly chance, so their agreement doesn't make a jump between members a trend. No such energy has been checked against a measurement."], "members": [{"member": "point 1 of an evenly scattered sequence", "note": "Its own record lists a doubt.", "r²SCAN": 17.6, "r²SCAN+rVV10": 17.4, "PBEsol": 16.46, "RPBE": 18.12}, {"member": "point 2 of an evenly scattered sequence", "note": "Its own record lists a doubt.", "r²SCAN": 21.01, "r²SCAN+rVV10": 20.81, "PBEsol": 19.71, "RPBE": 21.41}], "agreement": {"margin": 0.2, "all methods": {"on_each_member's_sign": {"agree": 2, "disagree": 0}, "on_each_pair's_order": {"agree": 1, "disagree": 0}}, "r²SCAN+rVV10 against r²SCAN": {"on_each_member's_sign": {"agree": 2, "disagree": 0}, "on_each_pair's_order": {"agree": 1, "disagree": 0}, "mean_difference": -0.2, "mean_absolute_difference_as_percent_of_the_mean_size": 1.0, "mean_absolute_difference_in_changes_between_members_as_percent_of_their_mean_size": 0.0}, "PBEsol against r²SCAN": {"on_each_member's_sign": {"agree": 2, "disagree": 0}, "on_each_pair's_order": {"agree": 1, "disagree": 0}, "mean_difference": -1.22, "mean_absolute_difference_as_percent_of_the_mean_size": 6.3, "mean_absolute_difference_in_changes_between_members_as_percent_of_their_mean_size": 4.7}, "RPBE against r²SCAN": {"on_each_member's_sign": {"agree": 2, "disagree": 0}, "on_each_pair's_order": {"agree": 1, "disagree": 0}, "mean_difference": 0.46, "mean_absolute_difference_as_percent_of_the_mean_size": 2.4, "mean_absolute_difference_in_changes_between_members_as_percent_of_their_mean_size": 3.5}}}, {"quantity": "the lasting energy of the relaxed slab and of all that left it, in eV", "methods_and_checks": ["Single points in VASP on structures from one r²SCAN trajectory for each member, counted from the slab at rest and the projectile far away. All the methods share those structures, and what an impact leaves is partly chance, so their agreement doesn't make a jump between members a trend. No such energy has been checked against a measurement. The periodic cells are small, which can change what leaves and the damage. Such cells were tested against much larger ones with Ar, on a learned potential. Where either cell lost an atom off its top, both lost as many in about 70%. The counts of broken bonds differed by 28% of their mean. Bonds are judged by distance."], "members": [{"member": "point 1 of an evenly scattered sequence", "note": "One k-point couples the damage to its periodic images, so each method's value includes +0.29 eV, by which a shifted 2×2 mesh changes r²SCAN's on the same structures. Its own record lists a doubt.", "r²SCAN": 6.79, "r²SCAN+rVV10": 6.58, "PBEsol": 5.83, "RPBE": 6.85}, {"member": "point 2 of an evenly scattered sequence", "note": "One k-point couples the damage to its periodic images, so each method's value includes +0.40 eV, by which a shifted 2×2 mesh changes r²SCAN's on the same structures. Its own record lists a doubt.", "r²SCAN": 7.69, "r²SCAN+rVV10": 7.58, "PBEsol": 6.43, "RPBE": 7.22}], "agreement": {"margin": 0.3, "all methods": {"on_each_member's_sign": {"agree": 2, "disagree": 0}, "on_each_pair's_order": {"agree": 1, "disagree": 0}}, "r²SCAN+rVV10 against r²SCAN": {"on_each_member's_sign": {"agree": 2, "disagree": 0}, "on_each_pair's_order": {"agree": 1, "disagree": 0}, "mean_difference": -0.16, "mean_absolute_difference_as_percent_of_the_mean_size": 2.2, "mean_absolute_difference_in_changes_between_members_as_percent_of_their_mean_size": 11.1}, "PBEsol against r²SCAN": {"on_each_member's_sign": {"agree": 2, "disagree": 0}, "on_each_pair's_order": {"agree": 1, "disagree": 0}, "mean_difference": -1.11, "mean_absolute_difference_as_percent_of_the_mean_size": 15.3, "mean_absolute_difference_in_changes_between_members_as_percent_of_their_mean_size": 33.3}, "RPBE against r²SCAN": {"on_each_member's_sign": {"agree": 2, "disagree": 0}, "on_each_pair's_order": {"agree": 1, "disagree": 0}, "mean_difference": -0.205, "mean_absolute_difference_as_percent_of_the_mean_size": 3.7, "mean_absolute_difference_in_changes_between_members_as_percent_of_their_mean_size": 58.9}}}]}